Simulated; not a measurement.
{"formula": "MgAu2Al", "space_group": "Fm-3m", "property": "Bader charges", "method": {"name": "r²SCAN, with Bader's analysis of the density", "program": "our DFT code", "known_error": "In our tests on over 100 crystals, our DFT code's and VASP's mean charges of an element differed by 0.01 e in the median, and by about 0.3 e at most, in perchlorates, where our DFT code's match a calculation with all the electrons."}, "notes": ["A Bader charge is not an oxidation state: in a salt it's usually smaller, and in an alloy it also counts how the atoms share the space.", "Our own script averages the atoms' charges, and gives any maximum of the density on a bond between two like atoms of a non-metal or metalloid to those atoms.", "Electrons between the atoms, as in an electride, count as an atom's unless the density has a maximum there.", "The values leave out spin–orbit coupling."], "caution": "The crystal's structure or ground state is in some doubt; see the notes after the results.", "structure": {"cell": {"a": 6.435}, "sites": [["Mg", "4a", 0, 0, 0], ["Au", "8c", 0.25, 0.25, 0.25], ["Al", "4b", 0.5, 0.5, 0.5]], "relaxed_in": "r²SCAN", "starting_structure": "a calculated one from the Materials Project"}, "values": {"mean_charges_e": {"Mg": 1.65, "Au": -1.62, "Al": 1.6}, "mean_basin_volumes_Å3": {"Mg": 5.3, "Au": 26.3, "Al": 8.7}}, "ground_state": {"method": "r²SCAN", "program": "our DFT code", "energy_above_hull_meV_per_atom": 47, "magnetic_order": "none"}, "notes_on_the_results": {"notes": ["The remaining notes are on the crystal's structure and ground state.", "The crystal lies 47 meV per atom above another structure of this formula, one built by analogy with a form of MgAu₂Ga, in space group P6_3/mmc."]}, "run_times": {"this_property": ["Our DFT code, r²SCAN single point with Bader charges (4 atoms, 15×15×15 k-mesh): 8 s on 4 vCPUs (Intel Xeon)."]}}